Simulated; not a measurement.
{"formula": "GdCdSn2", "space_group": "P4/mmm", "property": "magnetic ground state among collinear orders", "method": {"name": "r²SCAN", "program": "dft", "known_error": "On compounds whose moments are Gd's in our tests, it told rightly whether a magnet has a net moment or is an antiferromagnet in 74 of 88, and gave a net moment to 14 of the 68 antiferromagnets. Its competing phases and elements may have used any of our builds. Put on one zero, their energies agreed within 0.13 meV per atom in nine of ten, but about one magnetic run in fifty ended in another state."}, "notes": ["The moments are spins alone, and a site's is that within a sphere whose radius is about 0.4 of its atom's shortest bond.", "The values with spin–orbit coupling rest on a further run, with no atom moved and the spins started along c. All the others leave it out.", "r²SCAN can choose the wrong magnetic order in a metal."], "caution": "Some of these results are doubtful; see the notes after them.", "structure": {"cell": {"a": 4.755, "c": 4.422}, "sites": [["Gd", "1a", 0, 0, 0], ["Cd", "1c", 0.5, 0.5, 0], ["Sn", "2e", 0, 0.5, 0.5]], "relaxed_in": "r²SCAN", "starting_structure": "a calculated one, made by putting other elements into a structure from the Materials Project or the Crystallography Open Database and relaxing it with the learned potential PET-OMat"}, "values": {"magnetic_order": "antiferromagnetic", "kind_of_order_is_decided_in_this_method": true, "net_moment_μB_per_formula_unit": 0.0, "site_moments_μB": {"Gd": [7.21, -7.21]}, "with_spin_orbit": {"sizes_of_spin_moments_μB": {"Gd": 7.18}}, "without_it_on_the_same_k_points": {"sizes_of_spin_moments_μB": {"Gd": 7.21}}, "list_of_orders": [{"order": "the ground state's order (spins opposed in none of the Gd–Gd pairs at 4.41 Å and all at 4.76 Å)", "energy_meV_per_magnetic_atom": -40}, {"order": "spins opposed in all of the Gd–Gd pairs at 4.41 Å and none at 4.76 Å", "energy_meV_per_magnetic_atom": -31}, {"order": "spins opposed in all of the Gd–Gd pairs at 4.41 Å and half at 4.76 Å", "energy_meV_per_magnetic_atom": -19.1}, {"order": "spins opposed in none of the Gd–Gd pairs at 4.41 Å and half at 4.76 Å", "energy_meV_per_magnetic_atom": -16.0}, {"order": "parallel spins", "energy_meV_per_magnetic_atom": 0}]}, "ground_state": {"method": "r²SCAN", "program": "dft", "energy_above_hull_meV_per_atom": 0}, "notes_on_the_results": {"notes": ["By their coarse meshes of k-points, the list's energies can be several meV off.", "Spins are parallel out to 4.42 Å, and opposed in all of the Gd–Gd pairs at 4.75 Å and in all at 6.49 Å. The spins form alternating (110) layers, 3.4 Å apart.", "This is the lowest state found from six collinear starts. The list's distances and energies, per Gd, are from rougher runs with fewer k-points, on the structure relaxed from parallel spins. With the two compared states relaxed and with the full k-points, this state lies 48 meV per Gd below parallel spins. The list leaves out further states, from −1.5 up."]}}